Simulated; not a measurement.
{"formula": "Mn3Co2", "space_group": "R-3m", "property": "optical response and colour of a metal", "method": {"name": "r²SCAN", "program": "dft", "known_error": "In our tests on 21 metals, its reflectance near 633 nm missed the measured one by 4 percentage points in the median, but by 19 to 28 in copper, TiN and AuAl₂, and in an earlier test by 38 in VN."}, "notes": ["The spectrum is that of independent particles, without local fields or spin–orbit coupling. The free electrons' damping isn't calculated, but taken as 0.1 eV. The transitions between bands are smeared by 0.1 eV, and their lifetimes, which would smooth peaks and dips, are left out.", "A reflectance is a flat surface's at normal incidence, and the colour is that of its mirror reflection in daylight. They and ε are means over polarisations. The film is free-standing and has that mean ε, and the sunlight is AM1.5G. The sphere is far smaller than the wavelength, and a value for a range is a mean over photon energy. The dip is the lowest clear local minimum from 390 to 750 nm, and its place is only rough.", "These are the figures of the magnetic order that is given, and can change much with that order. The plasma energy and colour can be far off if the moments are false.", "The lowest plasmon is taken as the first energy at which ε₁ rises through zero with an ε₂ under 2, or under 5 if that zero is sharp. The strongest peak of energy loss can lie far higher. Over 8 eV ε₁ often grazes zero, so the plasmon can be many eV wide, and another zero could have counted. Its energy hasn't been tested against measurement.", "The remaining notes are on the crystal's structure and ground state.", "r²SCAN puts the magnetic metals Cr, Fe and Co too low in energy beside many of their compounds, so one that has been made can seem unstable, most of all where that element is among its competing phases.", "r²SCAN can give a metal moments that are too large, or that the real one lacks, and can choose the wrong order.", "r²SCAN's large moments on Mn made several metals' volumes over 5% too large in our tests."], "caution": "The crystal's structure or ground state is in some doubt; see the notes after the results.", "values": {"unscreened_plasma_energy_of_free_electrons_eV": 2.63, "least_unscreened_plasma_energy_over_polarisations_eV": 2.25, "polarisation_of_plasmon_and_onset": "across c", "lowest_plasmon_eV": 15.17, "interband_onset_eV": null, "reflectance_percent": {"450 nm": 56, "550 nm": 55, "633 nm": 56, "650 nm": 57}, "permittivity_at_633_nm": {"ε1": 5.1, "ε2": 27}, "dip_in_reflectance": {"wavelength_nm": 500, "reflectance_percent": 52}, "interband_ε2": {"0.5 eV": 62, "0.75 eV": 32, "1 eV": 28, "1.25 eV": 30, "1.5 eV": 29, "2 eV": 26, "3 eV": 23, "5 eV": 7.1}, "colour_CIELAB": {"L*": 79, "a*": 1, "b*": -1, "C*": 2}, "sunlight_absorbed_by_an_opaque_piece_percent": 44, "daylight_through_a_10_nm_film_percent": 17, "width_of_hyperbolic_range_eV": 0.0, "absorption_of_a_small_sphere_in_water_um2_per_um3": {"400 to 700 nm": 9.9, "700 to 1350 nm": 3.7}, "mean_interband_ε2_from_800_to_2500_nm": 33}, "structure": {"cell": {"a": 4.126, "c": 12.548}, "sites": [["Mn", "3a", 0, 0, 0], ["Mn", "6c", 0, 0, 0.2037], ["Co", "6c", 0, 0, 0.4003]], "relaxed_in": "r²SCAN", "starting_structure": "a calculated one from the Alexandria database"}, "ground_state": {"method": "r²SCAN", "program": "dft", "energy_above_hull_meV_per_atom": 85, "magnetic_order": "antiferromagnetic"}, "notes_on_the_results": {"notes": ["The free electrons' plasma energy is 2.63 eV (2.8 across c and 2.3 along c). The plasmon is given for light polarised across c, where the crystal conducts best. That polarisation's ε₁ first rises through zero at 0.32 eV, but with an ε₂ of 77 that is too damped to count as a plasmon. The lowest zero that is sharp, or has little loss, is the plasmon at 15.17 eV.", "For light polarised across c, the ε₂ of the transitions between bands is already over 1 at 0.3 eV, the lowest energy that is looked at, so no onset is given. A clear window, in which it stays under 1 just above the plasmon, is looked for only where the plasmon lies under 5 eV.", "The absorption of a small sphere of it in water has no strong, clear peak between 0.5 and 5 eV, but rises to 75 μm² per μm³ by 5 eV. The sphere's plasmon needs ε₁ near −3.5 and a small ε₂.", "From 0.47 eV to 0.76 eV, ε₁ is negative for one polarisation and positive for another, and that is the widest of several such stretches. But to count as hyperbolic it has to be larger in size than ε₂ in both, and no such range is 0.05 eV wide. Within that stretch it comes nearest at 0.64 eV, where ε is −11 + 46i across c and 20 + 43i along c.", "The remaining notes are on the crystal's structure and ground state.", "The crystal's relaxation moved far from the starting structure.", "The crystal's relaxation began in space group C2/m with 5 atoms in the primitive cell, and ended within 0.03 Å of the higher symmetry of space group R-3m.", "Against the structure on which the magnetic orders were first compared, the lowest one's relaxation strains the crystal by up to 2.6% and shifts atoms by up to 0.15 Å."]}, "run_times": {"this_property": ["r²SCAN single point with independent-particle optics (10 atoms, 720 k-points, 170 bands, k·p interpolation between the k-points, spin-polarised): 3.7 min on 16 vCPUs (AMD EPYC)."]}}